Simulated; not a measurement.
{"formula": "Hf5TiIn4", "space_group": "P4/mmm", "property": "Bader charges", "method": {"name": "r²SCAN, with Bader's analysis of the density", "program": "our DFT code", "known_error": "In our tests on over 100 crystals, our DFT code's and VASP's mean charges of an element differed by 0.01 e in the median, and by about 0.3 e at most, in perchlorates, where our DFT code's match a calculation with all the electrons."}, "notes": ["Sites are numbered by element in the order of the structure's list, and are given only where an element's atoms differ by 0.05 e or more.", "A Bader charge is not an oxidation state: in a salt it's usually smaller, and in an alloy it also counts how the atoms share the space.", "Our own script averages the atoms' charges, and gives any maximum of the density on a bond between two like atoms of a non-metal or metalloid to those atoms.", "Electrons between the atoms, as in an electride, count as an atom's unless the density has a maximum there.", "The values leave out spin–orbit coupling."], "values": {"mean_charges_e": {"Hf": 0.5, "Ti": 0.67, "In": -0.8}, "charges_of_unlike_sites_e": {"Hf1": 0.78, "Hf2": 0.79, "Hf3": 0.08}, "mean_basin_volumes_Å3": {"Hf": 19.9, "Ti": 14.4, "In": 24.4}}, "structure": {"cell": {"a": 3.089, "c": 22.147}, "sites": [["Hf", "1a", 0, 0, 0], ["Hf", "2g", 0, 0, 0.2005], ["Hf", "2g", 0, 0, 0.4066], ["Ti", "1d", 0.5, 0.5, 0.5], ["In", "2h", 0.5, 0.5, 0.1006], ["In", "2h", 0.5, 0.5, 0.3014]], "relaxed_in": "r²SCAN", "starting_structure": "a calculated one from the Alexandria database"}, "ground_state": {"method": "r²SCAN", "program": "our DFT code", "energy_above_hull_meV_per_atom": 33, "magnetic_order": "none"}, "run_times": {"this_property": ["Our DFT code, r²SCAN single point with Bader charges (10 atoms, 484 k-points): 36 s on 4 vCPUs (AMD EPYC)."]}}